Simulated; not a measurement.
{"formula": "SrYAgSeS2", "space_group": "Cmcm", "property": "Seebeck coefficient against doping and temperature", "of": {"carriers": "electrons"}, "method": {"name": "Boltzmann equation at a constant relaxation time, on HSE06's bands with spin–orbit coupling, as our own script fitted them to its levels and r²SCAN's", "program": "The DFT code and BoltzTraP2 26.3.1", "known_error": "In our only tests with gaps over 1 eV in r²SCAN, on three oxides and TiCoSb, whose gaps reach 2.2 eV, it fell short of all 14 measured coefficients, typically by a third. Our checks add no k-points between the lines that a note describes, so a value can occasionally be off by several times what they show, above all where many bands cross near an edge, as in a supercell."}, "notes": ["Each mass is that of one parabolic band with as many electrons and the same conductivity or Seebeck coefficient.", "The values without an axis are for grains of all orientations side by side.", "While one sign of carrier conducts, the coefficient depends on how the relaxation time changes with energy, and not on its length. The second set of values has scattering in proportion to the density of states, which in doped crystals missed measurements by more, nearly always falling short, and sometimes had the wrong sign.", "The highest power factor is sought among the dopings of 10¹⁷ to 10²¹ per cm³ that give the coefficient the carriers' own sign, and leave the Fermi level within 0.5 eV of the gap.", "Doping only moves the Fermi level in the static crystal's bands, which is crude at 10²¹ per cm³. Phonon drag and polarons are left out, and whether the crystal can be so doped or so heated isn't calculated.", "The remaining notes are on the crystal's structure and ground state.", "r²SCAN puts Cu's and Ag's filled d levels too high, so such a compound's gap is typically 0.6 to 1.1 eV too narrow, and can close."], "values": {"net_doping_per_cm3": [1e+18, 1e+19, 1e+20, 1e+21], "seebeck_coefficient_microvolt_per_K": {"300 K": [-477, -282, -113, -31], "600 K": [-571, -374, -188, -60], "900 K": [-628, -430, -239, -88]}, "seebeck_coefficient_with_scattering_by_density_of_states_microvolt_per_K": {"300 K": [-430, -237, -78, -14], "600 K": [-518, -321, -139, -25], "900 K": [-569, -372, -182, -38]}, "seebeck_coefficient_by_axis_microvolt_per_K": {"a": {"300 K": [-478, -283, -115, -35], "600 K": [-575, -378, -192, -66], "900 K": [-634, -437, -246, -94]}, "b": {"300 K": [-483, -288, -117, -14], "600 K": [-572, -374, -185, -34], "900 K": [-617, -419, -225, -54]}, "c": {"300 K": [-467, -272, -104, -29], "600 K": [-557, -360, -175, -58], "900 K": [-615, -418, -228, -91]}}, "conductivity_over_relaxation_time_1e18_per_ohm_m_s": {"300 K": [0.037, 0.37, 3.6, 31], "600 K": [0.036, 0.36, 3.5, 30], "900 K": [0.034, 0.34, 3.4, 29]}, "conductivity_over_relaxation_time_by_axis_1e18_per_ohm_m_s": {"a": {"300 K": [0.067, 0.67, 6.6, 64], "600 K": [0.066, 0.66, 6.5, 63], "900 K": [0.065, 0.65, 6.5, 61]}, "b": {"300 K": [0.02, 0.2, 2.0, 14], "600 K": [0.02, 0.2, 2.0, 14], "900 K": [0.019, 0.19, 1.8, 13]}, "c": {"300 K": [0.024, 0.24, 2.1, 15], "600 K": [0.021, 0.21, 2.0, 15], "900 K": [0.019, 0.19, 1.8, 14]}}, "fermi_level_above_the_conduction_band_bottom_eV": {"300 K": [-0.08, -0.01, 0.08, 0.36], "600 K": [-0.21, -0.09, 0.05, 0.35], "900 K": [-0.37, -0.19, 0.01, 0.33]}, "conductivity_mass_in_electron_masses": {"300 K": [0.76, 0.77, 0.79, 0.91], "600 K": [0.79, 0.79, 0.81, 0.93], "900 K": [0.82, 0.83, 0.84, 0.96]}, "seebeck_mass_in_electron_masses": {"300 K": [0.88, 0.88, 0.9, 1.0], "600 K": [0.91, 0.91, 0.93, 1.0], "900 K": [0.94, 0.94, 0.96, 1.0]}, "highest_power_factor_over_relaxation_time_1e10_W_per_m_K2_s": {"300 K": 4.6, "600 K": 14, "900 K": 25}, "doping_at_that_power_factor_per_cm3": {"300 K": 8e+19, "600 K": 3e+20, "900 K": 4e+20}, "seebeck_coefficient_at_that_power_factor_microvolt_per_K": {"300 K": -127, "600 K": -124, "900 K": -132}, "gap_of_these_bands_eV": 2.39}, "structure": {"cell": {"a": 4.06, "b": 13.579, "c": 10.621}, "sites": [["Ag", "4c", 0, 0.4747, 0.25], ["Sr", "4c", 0, 0.765, 0.25], ["Y", "4a", 0, 0, 0], ["Se", "4c", 0, 0.0961, 0.25], ["S", "8f", 0, 0.3667, 0.0605]], "relaxed_in": "r²SCAN", "starting_structure": "a calculated one from the Open Quantum Materials Database"}, "ground_state": {"method": "r²SCAN", "program": "dft", "energy_above_hull_meV_per_atom": 70, "magnetic_order": "none"}, "notes_on_the_results": {"notes": ["The bands are r²SCAN's, corrected by a fit to HSE06's own levels at 36 k-points. Near the edges the fit misses a point that is left out of it by about 2 meV, on average.", "The bands have a gap of 2.39 eV, against a gap of 1.90 eV in r²SCAN with spin–orbit coupling.", "Within 0.3 eV of their bottom, the conduction bands have minima at the zone-boundary point k = (0, 1, 0) (one valley). Here k is in the reciprocal axes of the conventional cell. Valleys with a barrier of under 15 meV between them count as one. Where two bands cross, the interpolation can make the crossing look like a valley.", "The sums count the calculated bands' states within 1.2 eV of the band edges, with BoltzTraP2's limit on the Fermi function's argument (fd._FD_XMAX) set to 60. For the second set, our script finds the mean squared velocity at each energy in bins of 0.005 meV, on up to eight randomly shifted k-meshes.", "BoltzTraP2 interpolated the bands from 408 k-points that symmetry leaves distinct, and misses further points near the edges by about 1 meV. The crystal's lattice planes lie up to 10.6 Å apart, so each k-point near a band edge was put on a line of 12 across the zone, at right angles to those planes. As a check, the sums were repeated with lines of half as many, and with a Fourier series that is smoother from one line to the next, each time with other random shifts. That changes the given tables of Seebeck coefficients and conductivities by 3% or less, with a coefficient's size taken as at least 86 μV/K and at most 500."]}, "run_times": {"this_property": ["r²SCAN+SOC single point with band energies, 4 runs (12 atoms, 48 k-points): from 14 s (bands at 6 k-points) to 64 s (bands at 99 k-points) on 16 vCPUs (Intel Xeon), summing to 2.5 min.", "Gaussian-process model of a hybrid's correction to the bands, 3 runs: 1 s each on 4 vCPUs, summing to 3 s.", "HSE06+SOC single point with band energies, 2 runs (12 atoms, 12 k-points, light settings): 1.8 min (bands at 18 k-points) and 3.5 min (bands at 12 k-points) on 16 vCPUs (Intel Xeon).", "r²SCAN+SOC single point with band energies, 3 runs (12 atoms, 48 k-points): from 67 s (bands at 77 k-points) to 77 s (bands at 76 k-points) on 16 vCPUs (Intel Xeon), summing to 3.6 min.", "BoltzTraP2, band interpolation and Boltzmann transport, 3 runs (12 atoms, 9 bands): from 11 s to 13 s (both of those: 408 irreducible k-points) on 4 vCPUs (AMD EPYC), summing to 37 s.", "BoltzTraP2, band interpolation and search for valleys (12 atoms, 9 bands, 185 irreducible k-points): 4 s on 4 vCPUs (AMD EPYC).", "Together these used 3.1 vCPU-hours."]}}